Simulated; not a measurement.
{"formula": "FeNi3", "space_group": "C2/m", "property": "surface energy and work function", "of": {"face": "(0 0 1)", "termination": "half a plane of Ni, with Ni at 1.04 Å and Fe at 2.13 Å beneath it as cut"}, "method": {"name": "r²SCAN on a slab", "program": "dft", "known_error": "In our r²SCAN tests on four faces of Fe and Ni, work functions were 0.25 to 1.0 eV too low, and Fe's mean surface energy matched measurement; other magnets' are untested."}, "notes": ["The slab was started in the crystal's magnetic order, and no other was tried at the face.", "The surface stress is rough: in our test on one face of a metal, it went from 0.8 to 1.9 N/m with the mesh and the thickness.", "The moments are sizes, for each element's outermost atoms, however deep those lie. Each is within a sphere whose radius is about 0.4 of its atom's shortest bond, so a change in that bond at the face changes the value by that alone.", "The cut leaves half of one plane on each side, and a face that ends in a whole plane can have very different values.", "The cut breaks 49.0 Ni–Ni (2.45 to 2.48 Å) and 19.6 Fe–Ni (2.49 Å) bonds per nm², for the two new faces together.", "The slab is bare and stoichiometric. A learned potential (PET-OMat) chose its cut and starting positions, from which r²SCAN relaxed it. A reconstruction may have been missed, and no other thickness was tried.", "The remaining notes are on the crystal's structure and ground state.", "r²SCAN puts the magnetic metals Cr, Fe and Co too low in energy beside many of their compounds, so one that has been made can seem unstable, most of all where that element is among its competing phases.", "r²SCAN can give a metal moments that are too large, or that the real one lacks, and can choose the wrong order."], "values": {"surface_energy_J_per_m2": 2.54, "work_function_eV": 4.67, "tensile_surface_stress_averaged_over_directions_N_per_m": 1.6, "outer_atoms_move_out_from_slab_middle_A": {"Ni": -0.14}, "moment_within_spheres_of_topmost_atoms_μB": {"Ni": 0.86, "Fe": 3.05}, "their_moment_within_spheres_in_the_crystal_μB": {"Ni": 0.75, "Fe": 3.04}}, "structure": {"cell": {"a": 8.225, "b": 2.484, "c": 4.32, "beta": 99.79}, "sites": [["Fe", "2a", 0, 0, 0], ["Ni", "2d", 0, 0.5, 0.5], ["Ni", "4i", 0.2495, 0, 0.7445]], "relaxed_in": "r²SCAN", "starting_structure": "a calculated one from the Alexandria database", "slab": {"atoms": 24, "thickness_A": 12.8, "surface_cell": {"a": 2.48, "b": 8.22, "gamma": 90.0}}}, "ground_state": {"method": "r²SCAN", "program": "dft", "energy_above_hull_meV_per_atom": 83, "magnetic_order": "ferromagnetic"}, "notes_on_the_results": {"notes": ["Another cut of this face gives 2.6 J/m², as the mean of its two sides.", "The remaining notes are on the crystal's structure and ground state.", "The crystal lies 83 meV per atom above another structure of this formula, a measured one (COD 9013941) in space group Pm-3m."]}, "run_times": {"this_property": ["The learned potential PET-OMat, first guess at the structure, which DFT may not use (4 atoms): 7 s on 4 vCPUs (AMD EPYC).", "The learned potential PET-OMat, screening and relaxations of candidate slabs, 4 runs (at most 96 atoms): from 15 s (1 face) to 1.7 min (13 faces) on 16 vCPUs, summing to 2.8 min.", "r²SCAN relaxation in a fixed cell, 5 runs (spin-polarised, cell with vacuum, 4 steps): from 42 s (12 atoms, 135 k-points) to 2.4 min (32 atoms, 60 k-points) on 16 vCPUs (Intel Xeon), summing to 9.1 min.", "r²SCAN single point, 10 runs (spin-polarised): from 50 s (4 atoms, 4,576 k-points) to 2.6 min (16 atoms, 220 k-points, cell with vacuum) on 16 vCPUs (Intel Xeon), summing to 16 min.", "Together these used 7.3 vCPU-hours.", "These runs were for 5 cuts of its faces together."]}}